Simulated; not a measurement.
{"material": "OsB₂ on α-Ga₂O₃(11-20)", "family": "contacts to zinc oxide and gallium oxide", "design": {"semiconductor": "alpha-Ga2O3", "face": "(11-20)", "contact": "OsB2"}, "name": "OsB₂ on α-Ga₂O₃(11-20)", "semiconductor": "alpha-Ga2O3", "semiconductor_face": "(11-20)", "contact": "OsB2", "contact_structure": "relaxed from COD 1510804", "contact_space_group": "Pmmn", "spin": "none, so any magnetic order is left out", "terminating_element": null, "segregated_element": null, "method": "Periodic cells of alternating semiconductor and contact, each with two interfaces and its own orientation of the contact, which takes the strain. The learned potential PET-MAD chose each cell's endings and arrangement. Our DFT code then relaxed all but the semiconductor's middle in r²SCAN (PAW, 480 eV). A barrier joins r²SCAN's Fermi level to the bulk's HSE06 band edges through the electrostatic potential in that middle, with spin–orbit coupling in the valence edge. It and the interface energy are means of the cell's two interfaces. The interface energy is against the bulk semiconductor and the strained contact, whose strain energy is the learned potential's, at the chemical potentials given, which are in the middle of any range that is left free, and against the pure element for any added atoms. That with no reservoir has each cell at the potentials that favour it least, of those that the two crystals allow. A relaxation has settled once its forces are under 0.12 eV/Å and the next step promises under 0.03 eV, or once they are under 0.35 eV/Å and two steps have gained under 0.03 eV.", "check_against_measurements": {"summary": "This method failed its comparison with measurements on such contacts. Against published electron barriers of 28 contacts on ZnO and β-Ga₂O₃, it was 0.57 eV off (root mean square), and 0.28 eV too low on average. The difference between two contacts was 0.75 eV off, which is worse than the 0.25 eV of predicting none, as it makes barriers vary with the metal far more than measured ones do. Compounds and interface energies are unchecked. That comparison came before the search was made to favour stoichiometric faces, and a rerun of most of its cases was still worse than predicting none. The calculated gaps of ZnO and β-Ga₂O₃ are only 2.50 and 4.19 eV, against a measured 3.35 (as quoted in Allen's thesis, University of Canterbury, 2008) and 4.88 (as quoted by Mock et al., Physical Review B 96, 245205, 2017), so hole barriers are probably too low. So these values are this method's, and aren't known to be a real contact's.", "properties": {}}, "notes": ["with one cell, the barrier is that of the arrangement found, and another search could give a different one", "every interface is clean and at 0 K; the search lets the outer 3 to 4 Å of each crystal mix, which for a reactive metal can take up most or all of the contact, as that may be only 11 Å thick", "the search is short and can miss the lowest arrangement, and the barriers have no image lowering or band bending", "the k-mesh is shifted to leave out the zone's centre, so states at a band's very edge aren't sampled; a negative barrier means that the Fermi level lies in the band, and its size is rough", "VASP supplied the band edges' small steps from the k-mesh to the true extrema, and the spin–orbit shift", "in choosing the cells, any more or less O than a stoichiometric face has was priced at whichever end of the semiconductor's range of chemical potentials favours it least"], "electron_barrier_eV": 0.73, "hole_barrier_eV": 3.89, "hse06_band_gap_eV": 4.62, "interface_energy_J_per_m2": 2.03, "interface_energy_with_no_reservoir_J_per_m2": 2.18, "values_are": "means over the cells", "cells_without_a_result": 0, "barrier_standard_error_eV": 0.27, "barrier_standard_error_is": "from the 0.27 eV by which such a contact's cells usually scatter", "chemical_potentials_against_the_elements_eV": {"Ga": -2.59, "O": -1.72, "Os": -0.35, "B": -0.17}, "cells": [{"contact_face": "(001)", "contact_strains_percent": [0.1, -4.3], "area_angstrom2": 38.7, "formula": "B32Ga36O54Os18", "electron_barrier_eV": 0.73, "hole_barrier_eV": 3.89, "interface_energy_J_per_m2": 2.03, "rough_electron_barriers_at_the_semiconductors_upper_and_lower_faces_from_the_field_in_its_middle_eV": [0.85, 0.62], "k_mesh": [6, 4, 1], "largest_force_eV_per_angstrom": 0.071, "relaxation_settled": true, "thickest_mixed_layer_angstrom": 0.0, "contact_atoms": 50, "contact_atoms_over_3.6_angstrom_from_the_semiconductors": 30, "structure_from_the_learned_potential": {"lattice_angstrom": [[5.325, 0.0, 0.0], [0.659, 7.264, 0.0], [0.965, -1.177, 34.969]], "species": ["B", "B", "B", "B", "B", "B", "Os", "Os", "Os", "Os", "Os", "Os", "B", "B", "B", "B", "O", "O", "O", "Ga", "Ga", "Ga", "Ga", "O", "O", "O", "O", "O", "O", "Ga", "Ga", "Ga", "Ga", "O", "O", "O", "O", "O", "O", "Ga", "Ga", "Ga", "Ga", "O", "O", "O", "O", "O", "O", "Ga", "Ga", "Ga", "Ga", "O", "O", "O", "O", "O", "O", "Ga", "Ga", "Ga", "Ga", "O", "O", "O", "O", "O", "O", "Ga", "Ga", "Ga", "Ga", "O", "O", "O", "O", "O", "O", "Ga", "Ga", "Ga", "Ga", "O", "O", "O", "O", "O", "O", "Ga", "Ga", "Ga", "Ga", "O", "O", "O", "O", "O", "O", "Ga", "Ga", "Ga", "Ga", "O", "O", "O", "B", "B", "B", "B", "Os", "Os", "Os", "Os", "Os", "Os", "B", "B", "B", "B", "B", "B", "B", "B", "B", "B", "B", "B", "Os", "Os", "Os", "Os", "Os", "Os", "B", "B", "B", "B", "B", "B"], "cartesian_positions_angstrom": [[1.879, 1.243, -16.148], [2.593, 5.141, -16.143], [5.632, 3.66, -16.135], [4.086, 6.09, -16.134], [4.157, 2.713, -16.129], [0.408, 0.295, -16.112], [3.784, 0.772, -15.302], [0.659, 5.597, -15.287], [2.23, 3.175, -15.285], [1.241, 0.807, -14.114], [3.402, 5.62, -14.125], [4.859, 3.234, -14.067], [3.005, 3.776, -13.247], [5.282, 5.14, -13.204], [3.061, 0.244, -13.197], [1.258, 2.632, -13.166], [2.125, 3.226, -12.168], [3.711, 0.606, -12.014], [0.484, 5.526, -11.988], [0.889, 0.548, -11.715], [4.117, 2.563, -11.39], [4.238, 6.231, -11.051], [1.923, 4.742, -11.032], [3.806, 4.388, -10.509], [2.374, 6.554, -10.494], [0.232, 1.764, -10.419], [2.972, 1.922, -9.828], [5.118, 6.581, -9.441], [1.129, 4.287, -9.445], [1.467, 2.48, -8.841], [4.281, 1.122, -8.74], [4.613, 4.62, -8.672], [1.638, 6.239, -8.632], [0.906, 0.749, -8.023], [4.807, 2.884, -7.982], [3.139, 5.437, -7.793], [5.808, 5.443, -7.211], [2.139, 2.906, -7.046], [3.538, 0.704, -7.021], [1.963, 4.646, -6.228], [4.024, 2.574, -6.229], [4.332, 6.228, -6.216], [1.644, 1.076, -6.233], [3.865, 4.351, -5.504], [2.439, 6.552, -5.512], [5.494, 1.816, -5.274], [2.83, 1.82, -4.742], [1.2, 4.338, -4.514], [5.11, 6.554, -4.509], [1.357, 2.582, -3.738], [4.298, 1.05, -3.738], [4.627, 4.682, -3.738], [1.687, 6.214, -3.738], [0.873, 0.713, -2.982], [4.781, 2.919, -2.982], [3.157, 5.448, -2.76], [5.819, 5.448, -2.225], [3.536, 0.713, -2.003], [2.119, 2.919, -2.003], [4.349, 6.214, -1.246], [1.965, 4.682, -1.246], [1.635, 1.05, -1.246], [4.019, 2.582, -1.246], [3.865, 4.345, -0.489], [2.449, 6.551, -0.489], [5.49, 1.816, -0.267], [2.827, 1.816, 0.267], [1.203, 4.345, 0.489], [5.111, 6.551, 0.489], [1.357, 2.582, 1.246], [4.298, 1.05, 1.246], [4.627, 4.682, 1.246], [1.687, 6.214, 1.246], [0.873, 0.713, 2.003], [4.781, 2.919, 2.003], [3.157, 5.448, 2.225], [0.494, 5.448, 2.76], [3.536, 0.713, 2.982], [2.119, 2.919, 2.982], [4.349, 6.214, 3.738], [1.965, 4.682, 3.738], [1.635, 1.05, 3.738], [4.019, 2.582, 3.738], [3.844, 4.346, 4.539], [2.444, 6.558, 4.504], [5.492, 1.82, 4.731], [2.845, 1.824, 5.285], [1.156, 4.366, 5.476], [5.083, 6.541, 5.521], [1.356, 2.632, 6.172], [4.332, 1.048, 6.211], [1.674, 6.159, 6.215], [4.542, 4.741, 6.324], [0.906, 0.697, 6.922], [4.846, 2.939, 7.027], [3.034, 5.38, 7.26], [0.479, 5.503, 7.861], [2.203, 2.876, 7.956], [3.703, 0.723, 8.051], [1.84, 0.988, 8.471], [4.043, 2.571, 8.696], [1.929, 4.652, 8.765], [4.76, 6.324, 9.263], [4.108, 4.349, 9.434], [2.617, 6.709, 9.481], [0.522, 1.926, 9.616], [1.935, 6.36, 10.633], [1.375, 2.551, 10.658], [4.971, 1.374, 10.661], [3.626, 4.028, 10.685], [1.702, 4.432, 11.498], [3.232, 2.084, 11.535], [5.486, 6.86, 11.593], [0.555, 1.995, 12.733], [4.276, 4.426, 12.742], [2.742, 6.855, 12.764], [0.901, 3.967, 13.572], [2.374, 4.908, 13.573], [2.475, 1.532, 13.58], [3.951, 2.485, 13.582], [4.683, 6.381, 13.596], [0.176, 0.065, 13.606], [5.122, 1.531, 14.719], [2.014, 6.376, 14.713], [3.56, 3.958, 14.715], [2.871, 0.078, 14.706], [5.072, 4.928, 14.706], [1.299, 2.504, 14.701], [5.432, 6.86, 15.612], [1.652, 4.438, 15.593], [3.21, 2.018, 15.593], [2.767, 6.858, 16.817], [4.315, 4.441, 16.827], [0.543, 2.019, 16.826], [0.216, 0.079, 17.724], [2.407, 4.933, 17.717], [3.954, 2.502, 17.714], [4.68, 6.381, 17.71], [0.902, 3.956, 17.708], [2.449, 1.532, 17.7]]}, "structure_relaxed_in_r2scan": {"lattice_angstrom": [[5.325, 0.0, 0.0], [0.659, 7.264, 0.0], [0.97, -1.187, 34.929]], "species": ["B", "B", "B", "B", "B", "B", "Os", "Os", "Os", "Os", "Os", "Os", "B", "B", "B", "B", "O", "O", "O", "Ga", "Ga", "Ga", "Ga", "O", "O", "O", "O", "O", "O", "Ga", "Ga", "Ga", "Ga", "O", "O", "O", "O", "O", "O", "Ga", "Ga", "Ga", "Ga", "O", "O", "O", "O", "O", "O", "Ga", "Ga", "Ga", "Ga", "O", "O", "O", "O", "O", "O", "Ga", "Ga", "Ga", "Ga", "O", "O", "O", "O", "O", "O", "Ga", "Ga", "Ga", "Ga", "O", "O", "O", "O", "O", "O", "Ga", "Ga", "Ga", "Ga", "O", "O", "O", "O", "O", "O", "Ga", "Ga", "Ga", "Ga", "O", "O", "O", "O", "O", "O", "Ga", "Ga", "Ga", "Ga", "O", "O", "O", "B", "B", "B", "B", "Os", "Os", "Os", "Os", "Os", "Os", "B", "B", "B", "B", "B", "B", "B", "B", "B", "B", "B", "B", "Os", "Os", "Os", "Os", "Os", "Os", "B", "B", "B", "B", "B", "B"], "cartesian_positions_angstrom": [[1.886, 1.259, -16.14], [2.589, 5.172, -16.114], [5.641, 3.685, -16.114], [4.072, 6.1, -16.115], [4.184, 2.72, -16.117], [0.423, 0.312, -16.104], [3.795, 0.781, -15.264], [0.651, 5.64, -15.252], [2.259, 3.194, -15.237], [1.251, 0.809, -14.109], [3.402, 5.651, -14.063], [4.882, 3.222, -14.06], [3.054, 3.784, -13.186], [5.275, 5.138, -13.182], [3.062, 0.281, -13.135], [1.267, 2.608, -13.113], [2.137, 3.203, -12.121], [3.729, 0.651, -11.954], [0.488, 5.524, -11.956], [0.877, 0.539, -11.689], [4.136, 2.572, -11.375], [4.208, 6.205, -11.103], [1.938, 4.754, -11.034], [3.807, 4.372, -10.45], [2.369, 6.56, -10.437], [0.223, 1.759, -10.341], [2.956, 1.919, -9.771], [5.089, 6.564, -9.435], [1.144, 4.297, -9.428], [1.45, 2.481, -8.834], [4.275, 1.107, -8.744], [4.61, 4.628, -8.683], [1.629, 6.234, -8.633], [0.891, 0.736, -7.983], [4.812, 2.897, -7.955], [3.134, 5.436, -7.749], [5.807, 5.445, -7.186], [2.133, 2.9, -7.013], [3.54, 0.708, -6.992], [1.962, 4.646, -6.231], [4.025, 2.574, -6.236], [4.329, 6.223, -6.219], [1.642, 1.074, -6.232], [3.863, 4.344, -5.479], [2.441, 6.558, -5.484], [5.492, 1.817, -5.25], [2.829, 1.819, -4.716], [1.202, 4.343, -4.496], [5.108, 6.55, -4.491], [1.357, 2.582, -3.738], [4.298, 1.05, -3.738], [4.627, 4.682, -3.738], [1.687, 6.214, -3.738], [0.873, 0.713, -2.982], [4.781, 2.919, -2.982], [3.157, 5.448, -2.76], [5.819, 5.448, -2.225], [3.536, 0.713, -2.003], [2.119, 2.919, -2.003], [4.349, 6.214, -1.246], [1.965, 4.682, -1.246], [1.635, 1.05, -1.246], [4.019, 2.582, -1.246], [3.865, 4.345, -0.489], [2.449, 6.551, -0.489], [5.49, 1.816, -0.267], [2.827, 1.816, 0.267], [1.203, 4.345, 0.489], [5.111, 6.551, 0.489], [1.357, 2.582, 1.246], [4.298, 1.05, 1.246], [4.627, 4.682, 1.246], [1.687, 6.214, 1.246], [0.873, 0.713, 2.003], [4.781, 2.919, 2.003], [3.157, 5.448, 2.225], [0.494, 5.448, 2.76], [3.536, 0.713, 2.982], [2.119, 2.919, 2.982], [4.349, 6.214, 3.738], [1.965, 4.682, 3.738], [1.635, 1.05, 3.738], [4.019, 2.582, 3.738], [3.848, 4.347, 4.52], [2.437, 6.553, 4.485], [5.492, 1.824, 4.708], [2.844, 1.824, 5.257], [1.152, 4.36, 5.447], [5.081, 6.548, 5.493], [1.354, 2.638, 6.169], [4.334, 1.051, 6.209], [1.667, 6.148, 6.219], [4.539, 4.739, 6.332], [0.914, 0.695, 6.89], [4.84, 2.928, 7.013], [3.033, 5.374, 7.238], [0.476, 5.497, 7.802], [2.209, 2.874, 7.914], [3.699, 0.714, 8.01], [1.848, 0.99, 8.44], [4.033, 2.57, 8.726], [1.897, 4.627, 8.785], [4.745, 6.326, 9.242], [4.122, 4.366, 9.422], [2.601, 6.711, 9.445], [0.555, 1.92, 9.584], [1.886, 6.36, 10.579], [1.413, 2.557, 10.622], [4.984, 1.342, 10.604], [3.644, 4.041, 10.689], [1.7, 4.442, 11.501], [3.266, 2.082, 11.519], [5.493, 6.868, 11.604], [0.59, 1.995, 12.694], [4.272, 4.461, 12.725], [2.756, 6.85, 12.745], [0.896, 3.984, 13.566], [2.368, 4.907, 13.58], [2.51, 1.531, 13.57], [3.966, 2.498, 13.577], [4.7, 6.386, 13.609], [0.187, 0.067, 13.62], [5.139, 1.541, 14.696], [2.022, 6.376, 14.702], [3.569, 3.966, 14.701], [2.868, 0.076, 14.693], [5.067, 4.926, 14.692], [1.306, 2.505, 14.687], [5.44, 6.87, 15.616], [1.655, 4.433, 15.599], [3.217, 2.02, 15.59], [2.778, 6.863, 16.788], [4.318, 4.442, 16.803], [0.546, 2.026, 16.804], [0.214, 0.075, 17.712], [2.407, 4.93, 17.712], [3.958, 2.508, 17.704], [4.69, 6.382, 17.701], [0.906, 3.969, 17.706], [2.466, 1.538, 17.697]]}}], "notes_on_the_results": {"notes": ["the search could add or remove atoms at the chemical potentials given, as if from a reservoir, and the interface energy includes what that gained; had the two crystals been their only source, with pure elements left over, the same cells would give 2.18 J/m², or less if those elements reacted in turn"]}, "run_times": ["structure search with the learned potential PET-MAD (140 atoms): 613 s on 16 vCPUs (Intel Xeon).", "r²SCAN relaxation in our DFT code (140 atoms): 238 s on 16 vCPUs (Intel Xeon).", "r²SCAN single point in our DFT code (140 atoms): 890 s on 16 vCPUs (Intel Xeon)."]}